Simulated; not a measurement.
{"formula": "Ba3FeO4", "space_group": "R-3c", "property": "dielectric response", "method": {"name": "r²SCAN+U (U = 2.5 eV on Fe) finite displacements for the vibrations and the Born charges, by forces and Berry phases, and HSE06 perturbation theory for the electronic permittivity, at 0 K, in its magnetic order and averaged over that order's domains", "program": "dft", "known_error": "In our tests of this method on magnetic insulators in which HSE06 gave a value, most of them with a U, the electronic permittivity was typically 5% from the measured one (12 crystals, whose mean errors reached 10%), and the static one typically 7% (15, many measured at room temperature, whose mean errors reached 21%)."}, "notes": ["Perturbation theory here doesn't take r²SCAN with spin, so the electronic permittivity is HSE06's, on the same structure.", "The indices and the reflectance, at normal incidence, hold well below the gap and above the vibrations, and the polarisability is by Clausius and Mossotti's relation. A single permittivity is a mean over directions, and the single index and the reflectance follow from the mean electronic permittivity. The principal indices are listed lowest first, and the birefringence is their spread.", "Tensors have x along a and y in the plane of a and b, and a Born tensor is that of the atom at its site's listed position, with a row for each direction of the field. An element's sites are numbered in the structure's order.", "The listed frequencies are harmonic, at Γ and transverse, with each degenerate set given once. Stability away from Γ wasn't calculated.", "The remaining notes are on the crystal's structure and ground state.", "In our tests on oxides, the gap in r²SCAN with a U missed measured ones by 0.5 eV on average, and was about as often too wide as too narrow.", "r²SCAN+U can choose the wrong magnetic order, or give one to a crystal that really has none."], "values": {"static_permittivity": 23.2, "electronic_permittivity": 3.93, "ionic_permittivity": 19.2, "refractive_index": 1.98, "principal_refractive_indices": [1.972, 1.972, 2.007], "birefringence": 0.035, "reflectance_below_the_gap": 0.109, "electronic_polarisability_Å3_per_formula_unit": 17.8, "static_permittivity_tensor": [[18.9, 0, 0], [0, 18.9, 0], [0, 0, 31.7]], "electronic_permittivity_tensor": [[3.89, 0, 0], [0, 3.89, 0], [0, 0, 4.03]], "born_charges_e": [{"site": "Ba", "mean": 2.73, "tensor": [[2.82, 0, 0], [0, 2.61, 0.18], [0, 0.14, 2.75]]}, {"site": "Fe", "mean": 1.19, "tensor": [[2.0, 0, 0], [0, 2.0, 0], [0, 0, -0.42]]}, {"site": "O1", "mean": -2.76, "tensor": [[-2.79, 0.15, 0], [-0.15, -2.79, 0], [0, 0, -2.68]]}, {"site": "O2", "mean": -2.21, "tensor": [[-2.84, 0, 0], [0, -2.07, -0.16], [0, -0.09, -1.72]]}], "infrared_active_frequencies_cm-1": [71, 80, 102, 123, 124, 147, 168, 181, 208, 215, 221, 356, 583], "permittivity_that_each_adds": [0.32, 4.81, 1.39, 3.2, 0.03, 1.89, 3.44, 0.82, 1.18, 1.36, 0.31, 0.07, 0.41], "other_optical_frequencies_cm-1": [59, 70, 89, 92, 108, 113, 128, 155, 168, 205, 206, 247, 257, 274, 575, 593, 606], "highest_polar_longitudinal_frequency_cm-1": 644}, "structure": {"cell": {"a": 7.905, "c": 16.714}, "sites": [["Ba", "18e", 0.418, 0, 0.25], ["Fe", "6a", 0, 0, 0.25], ["O", "6b", 0, 0, 0], ["O", "18e", 0.7637, 0, 0.25]], "relaxed_in": "r²SCAN+U (U = 2.5 eV on Fe)", "starting_structure": "a guess, made by putting other elements into another crystal's structure, and relaxing or resizing it with learned potentials"}, "ground_state": {"method": "r²SCAN+U", "program": "dft", "energy_above_hull_meV_per_atom": 0, "magnetic_order": "antiferromagnetic"}, "notes_on_the_results": {"notes": ["Of the 19.2 that the ions add to the mean permittivity, 4.81 comes from the vibration at 80 cm⁻¹ (kinetic energy 67% Ba, 16% O and 16% Fe), 3.44 from that at 168 cm⁻¹ (39% Ba, 38% O and 23% Fe) and 3.20 from that at 123 cm⁻¹ (49% O, 40% Ba and 11% Fe). The lowest vibration that adds 0.1 or more is at 71 cm⁻¹ (99% Ba), and adds 0.32. The polar vibrations' mean frequency, weighted by what each adds and taken over inverse squares, is 114 cm⁻¹.", "The lowest optical vibration's kinetic energy is 99% Ba, and the highest one's 100% O.", "The structure's symmetry forbids piezoelectricity.", "For comparison, the crystal was relaxed again and calculated wholly in PBEsol, with a U of 3.5 eV on Fe. Its volume there is 3.3% smaller. Its gap on the k-mesh is then 2.26 eV. That gives a mean electronic permittivity of 4.58 and a static one of 25.8, with the lowest vibration at 59 cm⁻¹. That relaxation, and any run in PBEsol with phonons or Berry phases, count in this record's times, but not in its values."]}, "run_times": {"this_property": ["r²SCAN+U finite-difference Γ-point phonons with their ground state (32 atoms, 36 k-points, spin-polarised): 15 min on 16 vCPUs (Intel Xeon).", "r²SCAN+U single point with Berry-phase polarisation, 17 runs (32 atoms, 4×4×4 k-mesh, spin-polarised): 20 s to 3.2 min each on 16 vCPUs (Intel Xeon), summing to 35 min.", "HSE06 single point (32 atoms, 16 k-points, spin-polarised): 7.5 min on 16 vCPUs (Intel Xeon).", "HSE06 DFPT permittivity and Born charges with their ground state (32 atoms, 16 k-points, further k-points of its own for the field's response, spin-polarised): 14 min on 32 vCPUs (Intel Xeon).", "PBEsol+U single point, 2 runs (32 atoms, 25 k-points, spin-polarised): 23 to 38 s each on 4 vCPUs (Intel Xeon).", "PBEsol+U single point (32 atoms, 81 k-points, spin-polarised): 15 s on 16 vCPUs (Intel Xeon).", "PBEsol+U search for the lowest filling of the orbitals (32 atoms, 4 k-points, spin-polarised, light settings): 22 s on 4 vCPUs (Intel Xeon).", "PBEsol+U relaxation (32 atoms, 25 k-points, spin-polarised, 6 steps): 23 s on 16 vCPUs (Intel Xeon).", "PBEsol+U single point with band energies, 2 runs (32 atoms, 81 k-points, spin-polarised): 19 s (bands at 36 k-points) and 43 s (bands at 14 k-points) on 16 vCPUs.", "PBEsol+U DFPT Γ-point phonons, permittivity and Born charges with their ground state (32 atoms, 32 k-points, further k-points of its own for the field's response, spin-polarised): 5.5 min on 16 vCPUs (Intel Xeon).", "Together these used 25 vCPU-hours."]}}